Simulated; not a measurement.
{"formula": "Ag2TeS3", "space_group": "Cc", "property": "piezoelectric response", "method": {"name": "r²SCAN, from the Berry phases and stresses of strained cells, the Born charges and the vibrations at Γ, at 0 K", "program": "dft", "known_error": "In our tests of r²SCAN on three crystals like wurtzite, d₃₃ was 2 to 20% from the measured one, and a soft crystal's coefficients, or those whose electrons' and atoms' parts largely cancel, can be much further off."}, "notes": ["The coefficients are the independent ones of one domain, in Voigt's notation, with x along a and y in the plane of a and b. e is for a held strain, and d for a free crystal.", "The values leave out spin–orbit coupling.", "The remaining notes are on the crystal's structure and ground state.", "r²SCAN puts Cu's and Ag's filled d levels too high, so such a compound's gap is typically 0.6 to 1.1 eV too narrow, and can close."], "values": {"largest_longitudinal_e_C_per_m2": 0.74, "largest_longitudinal_d_pC_per_N": 40.0, "largest_shear_d_pC_per_N": 55.8, "size_of_hydrostatic_d_pC_per_N": 24.5, "largest_longitudinal_g_mV_m_per_N": 339, "largest_thickness_coupling_k2_percent": 15.8, "largest_shear_thickness_coupling_k2_percent": 11.7, "largest_clamped_film_e31f_C_per_m2": 0.4, "largest_harvesting_figure_GPa": 1.4, "e_C_per_m2": {"e11": -0.28, "e12": 0.13, "e13": -0.12, "e15": 0.3, "e24": 0.19, "e26": 0.1, "e31": 0.44, "e32": 0.47, "e33": 0.51, "e35": -0.07}, "d_pC_per_N": {"d11": -0.7, "d12": 5.0, "d13": -17.1, "d15": 46.9, "d24": 15.2, "d26": 1.5, "d31": -0.1, "d32": 3.1, "d33": 18.0, "d35": -27.6}, "elastic_constants_GPa": {"C11": 55.8, "C12": 29.3, "C13": 16.8, "C22": 62.3, "C23": 23.3, "C33": 38.9, "C44": 11.8, "C55": 9.2, "C66": 16.0, "C15": -2.2, "C25": 5.1, "C35": 9.4, "C46": 5.2}}, "structure": {"cell": {"a": 6.832, "b": 11.562, "c": 7.987, "beta": 115.79}, "sites": [["Ag", "4a", 0, 0.0499, 0], ["Ag", "4a", 0.004, 0.2808, 0.455], ["Te", "4a", 0.0149, 0.3954, 0.9857], ["S", "4a", 0.2308, 0.2287, 0.1007], ["S", "4a", 0.2598, 0.4601, 0.6801], ["S", "4a", 0.281, 0.128, 0.6375]], "relaxed_in": "r²SCAN", "starting_structure": "a measured one from the Crystallography Open Database"}, "ground_state": {"method": "r²SCAN", "program": "dft", "energy_above_hull_meV_per_atom": 0, "magnetic_order": "none"}, "notes_on_the_results": {"notes": ["The longitudinal e is largest in size along (x, y, z) = (−0.72, 0.00, 0.69), at +0.74 C/m². Of that, −0.45 comes from the electrons with the atoms held, and +1.19 from the atoms' shifts.", "A plate's most nearly longitudinal thickness vibration has a coupling k² of up to 15.8%, with the plate's normal along (x, y, z) = (−0.48, 0.00, 0.87). Along it, the static permittivity with the cell held is 10.5, and the stiffness against stretching is 27 GPa. A shear thickness vibration's k² is up to 11.7%, with the normal along (x, y, z) = (−0.94, 0.00, 0.35). Its motion is along (x, y, z) = (0.22, 0.00, 0.98), with an e of 0.26 C/m² in size and a stiffness at zero field of 4.8 GPa. The static permittivity along that normal is 12.2.", "In a film that its substrate holds in the plane, the transverse coefficient e₃₁,f, which is the charge on its faces for a stretch in the plane, is up to 0.40 C/m² in size, with the film's normal along (x, y, z) = (−0.74, 0.00, 0.67). With that normal, e₃₁,f is −0.40 C/m² for a stretch along (x, y, z) = (0.67, 0.00, 0.74), against −0.28 for one across that. Of the −0.40, +0.39 comes from the electrons with the atoms held, and −0.79 from the atoms' shifts. The harvesting figure e₃₁,f²/ε is up to 1.4 GPa, with the normal along (x, y, z) = (−0.73, 0.00, 0.68), where the film's relative permittivity is 13.3.", "In size, the largest longitudinal d is 40.0 pC/N, along (x, y, z) = (−0.62, 0.00, 0.79). The largest voltage coefficient g of a plate with electrodes on its faces, which is d over the free crystal's permittivity, both along its normal, is 339 mV m/N, along (x, y, z) = (−0.56, 0.00, 0.83). The largest shear coefficient of any cut is 55.8 pC/N in size, with the field along (x, y, z) = (−0.96, 0.00, 0.27), and the shear in a plane that contains the field. The hydrostatic coefficient, which is the polarisation that an equal pressure on all sides gives, is 24.5 pC/N in size."]}, "run_times": {"this_property": ["r²SCAN DFPT Γ-point phonons, permittivity and Born charges with their ground state (12 atoms, 63 k-points, further k-points of its own for the field's response): 84 s on 16 vCPUs (AMD EPYC).", "r²SCAN single point with Berry-phase polarisation, 5 runs (12 atoms, 5×5×5 k-mesh): 77 to 96 s each on 4 vCPUs (AMD EPYC), summing to 6.9 min.", "r²SCAN single point with Berry-phase polarisation, 4 runs (12 atoms, 5×5×5 k-mesh): 41 to 55 s each on 16 vCPUs (AMD EPYC), summing to 3.0 min.", "Together these used 99 vCPU-minutes."]}}